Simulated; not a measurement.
{"formula": "Lu2(CN2)3", "space_group": "R-3c", "property": "core-level shift in X-ray photoemission", "of": {"line": "C 1s", "reference": "graphite, in space group 194"}, "method": {"name": "r²SCAN without spin–orbit coupling, with a core electron taken out of one atom in a supercell of 88 atoms, and the valence electrons relaxed (ΔSCF). Our own script subtracts the reference crystal's result", "program": "VASP 6.6.1, with our DFT code and pydefect 0.10.1 for a charged supercell's images", "known_error": "In our tests on 31 lines of mostly covalent crystals with a gap and no oxygen or halogen, it missed the measured shifts by 0.3 eV on average, usually too high, and by about 0.9 in diamond, AlN and ZnS, while in ionic oxides most shifts were about 1 eV too high."}, "notes": ["The hole leaves the supercell charged. The screening part includes a correction of +0.53 eV for its periodic images, with the electrons' permittivity of 2.9 to 5.1 that our DFT code gives in r²SCAN.", "Counted from the valence band's top, as the known error's measurements of such crystals are too, a shift tells as much of that top as of the atom's charge. Counted from the Fermi level, as most spectra are, the line would lie higher by up to that top's real distance from the conduction band. The top is r²SCAN's, whose error differs between kinds of state, so a small shift between two crystals with unlike tops may be the functional's.", "The f states of Lu are treated as ordinary bands, without spin–orbit coupling or a correction for their correlation. If they lie at the valence band's top, the energy, which is counted from there, is less sure than usual.", "A positive shift is a higher binding energy than the reference's. The initial-state part is from the level's depth in the ground state, and the screening part is positive where the hole is screened less well than in the reference. Satellites, vibrations and surfaces are left out.", "The level's depth is from the crystal's own cell, and the screening part from two runs of the supercell with the same settings, with the hole and without. There the hole's atom is a species of its own, and the others may have softer PAW files.", "The reference was calculated at its measured structure.", "The remaining notes are on the crystal's structure and ground state.", "The gap in r²SCAN is typically 20 to 30% too narrow, by our tests."], "structure": {"cell": {"a": 6.269, "c": 29.46}, "sites": [["Lu", "12c", 0, 0, 0.1641], ["C", "18e", 0.2965, 0, 0.25], ["N", "36f", 0.0042, 0.4099, 0.9559]], "relaxed_in": "r²SCAN", "starting_structure": "a measured one from the Crystallography Open Database"}, "values": {"binding_energy_from_the_valence_band_top_eV": 285.2, "binding_energy_shift_eV": 0.8, "initial_state_part_eV": -0.47, "screening_part_eV": 1.27, "counted_from": "the valence band's top", "reference_counted_from": "the Fermi level"}, "ground_state": {"method": "r²SCAN", "program": "our DFT code", "energy_above_hull_meV_per_atom": 0, "magnetic_order": "none"}, "run_times": {"this_property": ["Our DFT code, r²SCAN DFPT permittivity and Born charges with their ground state (22 atoms, 32 k-points, further k-points of its own for the field's response): 23 s on 16 vCPUs (AMD EPYC).", "pydefect, image-charge correction: 2 s on 4 vCPUs (Intel Xeon).", "Its runs, timed or not, include those on its reference."]}}